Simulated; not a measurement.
{"formula": "Na2Mn(SO4)2", "space_group": "C2/c", "property": "band gap", "method": {"name": "HSE06, without phonons or spin–orbit coupling", "program": "dft", "known_error": "We have no test on such salts of divalent manganese, and in our tests on ten ionic halides without moments, to which it gave 4 to 6 eV, HSE06 was 1.1 to 2.6 eV narrower than the measured band gap."}, "notes": ["Whether the gap is direct is judged in the zone of the magnetic cell, which is twice as large as the crystal's primitive cell and folds its bands.", "Excitations within a partly filled d shell can absorb light far below this gap.", "The remaining notes are on the crystal's structure and ground state.", "r²SCAN+U can choose the wrong magnetic order, or give one to a crystal that really has none."], "structure": {"cell": {"a": 10.065, "b": 8.132, "c": 8.676, "beta": 116.68}, "sites": [["Na", "8f", 0.137, 0.0531, 0.4404], ["Mn", "4e", 0, 0.5789, 0.25], ["S", "8f", 0.1901, 0.2866, 0.1872], ["O", "8f", 0.1111, 0.1278, 0.1409], ["O", "8f", 0.1463, 0.3951, 0.0357], ["O", "8f", 0.1464, 0.2387, 0.731], ["O", "8f", 0.1543, 0.3689, 0.3173]], "relaxed_in": "r²SCAN+U (U = 1.7 eV on Mn)", "starting_structure": "a calculated one from the Materials Project"}, "values": {"band_gap_eV": 6.08, "gap_type": "indirect", "least_direct_gap_eV": 6.12, "sizes_of_the_largest_moments_within_atomic_spheres_μB": {"Mn": 4.29}}, "ground_state": {"method": "r²SCAN+U", "program": "dft", "energy_above_hull_meV_per_atom": 1, "band_gap_eV": 5.01, "magnetic_order": "antiferromagnetic"}, "run_times": {"this_property": ["HSE06 single point with band energies (52 atoms, 12 k-points, bands at 6 k-points, spin-polarised): 71 s on 32 vCPUs (AMD EPYC)."]}}